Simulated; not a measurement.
{"formula": "NiCo2F6", "space_group": "P4_2/mnm", "property": "lattice thermal conductivity", "of": {"temperature_K": 600}, "method": {"name": "the phonons' Boltzmann equation with three-phonon, four-phonon and isotope scattering but none by spins, and wave-like tunnelling between branches, on forces from r²SCAN+U", "program": "The DFT code, phono3py 4.13 and FourPhonon 1.3, with our own scripts for the force constants", "known_error": "In our test of r²SCAN near 300 K on 7 crystals with such strongly damped phonons, it was typically a factor of 1.4 from the measured value, and mostly too low. None of those was a metal or a magnet, or held hydrogen."}, "notes": ["The crystal is taken as perfectly ordered, and any mixing of its elements on one kind of site, as in a solid solution, would usually lower the conductivity, and greatly if their masses differ widely.", "The conductivity is a mean over directions, for the perfect lattice as it is at 0 K, whether or not that survives to this temperature.", "The force constants were fitted to the forces in 66 randomly displaced supercells, with Born charges found by perturbation theory with PBEsol+U, on the crystal as relaxed in that, with a U of 3.32 eV on Co and 6.2 eV on Ni.", "The forces are those of the antiferromagnetic state that was calculated, at 0 K. Heat that the spins carry is left out, and so is their scattering of phonons. That scattering would lower the lattice's part, above all where the spins are disordered. In our test at 300 K, MnF₂, MnO and MnTe, and NiO and Fe₂O₃ with a U, came out at 0.7 to 1.4 times their measured conductivities, but Cr₂O₃ at 3.4 times.", "The strongest bonds set the cubic forces' share, which says little of a loosely held atom.", "The carriers' medians are weighted by the heat that each mode carries, and that of the free path needn't be the product of the other two. These medians follow whichever modes still carry the heat, so more scattering can raise them.", "Branches are counted from the lowest at each wavevector.", "The phonons' mesh has 405 wavevectors, and a listed mode's share of the heat is that of all its equivalent wavevectors together. The modes nearest Γ also stand for the longer waves that the mesh misses, so their shares, and those of the lowest frequencies, depend on the mesh. The four-phonon rates are sampled at random, so the lifetime and share of a mode that is scattered mostly that way can be far off.", "Tunnelling between branches is in the conductivity, and is left out of the shares of the heat and of the medians.", "An element's sites are numbered in the order in which the structure lists them.", "The heat capacity and the diffusivity too are the vibrations' alone.", "Wavevectors q are in the reciprocal axes of the conventional cell.", "The remaining notes are on the crystal's structure and ground state.", "In our tests on five chlorides and bromides, the gap in r²SCAN with a U was up to 1.5 eV too narrow. We have tested no fluoride, whose gap may be several eV too narrow.", "r²SCAN+U can choose the wrong magnetic order, or give one to a crystal that really has none."], "caution": "Some of these results are doubtful; see the notes after them.", "values": {"conductivity_W_per_m_K": 5.1, "conductivity_by_axis_W_per_m_K": {"a": 4.2, "b": 4.2, "c": 6.9}, "isotopically_pure_conductivity_W_per_m_K": 5.1, "conductivity_in_100_nm_grains_W_per_m_K": 4.3, "conductivity_by_axis_within_one_100_nm_grain_W_per_m_K": {"a": 3.6, "b": 3.6, "c": 5.8}, "frequency_below_which_heat_is_carried_in_100_nm_grains_cm-1": {"50%": 94, "90%": 222}, "percent_of_heat_by_the_lowest_three_branches_in_100_nm_grains": 51, "lattice_thermal_diffusivity_mm2_per_s": 1.5, "isochoric_heat_capacity_MJ_per_m3_K": 3.45, "heat_carriers": {"median_free_path_nm": 9.3, "median_speed_km_per_s": 3.0, "median_lifetime_ps": 2.7, "percent_of_heat_capacity_that_carries_half_the_heat": 1.9}, "frequency_below_which_heat_is_carried_cm-1": {"50%": 84, "90%": 210}, "percent_of_heat_by_frequency_cm-1": {"0 to 50": 29, "50 to 100": 32, "100 to 150": 18, "150 to 200": 9, "200 to 250": 5, "250 to 300": 4, "over 300": 4}, "percent_of_heat_by_branch": {"1": 25, "2": 19, "3": 14, "4": 5, "5": 3, "6": 3, "7 to 54": 32}, "modes_that_carry_the_most_heat": [{"branch": 3, "at": "q = (1/9, 0, 1/5)", "equivalent_wavevectors": 8, "frequency_cm-1": 64, "speed_km_per_s": 6.1, "lifetime_ps": 6.3, "percent_of_heat": 3.4}, {"branch": 1, "at": "q = (1/9, 0, 1/5)", "equivalent_wavevectors": 8, "frequency_cm-1": 29, "speed_km_per_s": 2.8, "lifetime_ps": 29, "percent_of_heat": 3.3}, {"branch": 3, "at": "q = (0, 0, 1/5)", "equivalent_wavevectors": 2, "frequency_cm-1": 47, "speed_km_per_s": 6.7, "lifetime_ps": 16, "percent_of_heat": 2.8}, {"branch": 1, "at": "q = (1/9, 0, 0)", "equivalent_wavevectors": 4, "frequency_cm-1": 23, "speed_km_per_s": 3.0, "lifetime_ps": 35, "percent_of_heat": 2.8}, {"branch": 3, "at": "q = (1/9, 0, 0)", "equivalent_wavevectors": 4, "frequency_cm-1": 42, "speed_km_per_s": 5.2, "lifetime_ps": 9.0, "percent_of_heat": 2.2}, {"branch": 2, "at": "q = (1/9, 0, 0)", "equivalent_wavevectors": 4, "frequency_cm-1": 35, "speed_km_per_s": 4.4, "lifetime_ps": 12, "percent_of_heat": 2.0}, {"branch": 2, "at": "q = (1/9, 0, 1/5)", "equivalent_wavevectors": 8, "frequency_cm-1": 41, "speed_km_per_s": 4.0, "lifetime_ps": 7.8, "percent_of_heat": 1.8}, {"branch": 2, "at": "q = (1/9, 1/9, 1/5)", "equivalent_wavevectors": 8, "frequency_cm-1": 45, "speed_km_per_s": 3.5, "lifetime_ps": 10, "percent_of_heat": 1.7}], "heat_capacity_weighted_anharmonic_linewidth_percent_of_frequency": 4.9, "cubic_forces_at_classical_thermal_displacements_percent_of_harmonic": 29, "four_phonon_percent_of_heat_carrying_phonons_scattering": 18, "tunnelling_percent_of_conductivity": 16}, "structure": {"cell": {"a": 4.683, "c": 9.443}, "sites": [["Ni", "2a", 0, 0, 0], ["Co", "4e", 0, 0, 0.3336], ["F", "4f", 0.3018, 0.3018, 0], ["F", "8j", 0.3048, 0.3048, 0.3359]], "relaxed_in": "r²SCAN+U (U = 2.4 eV on Ni and 2.3 eV on Co)", "starting_structure": "a calculated one from the Alexandria database"}, "ground_state": {"method": "r²SCAN+U", "program": "dft", "energy_above_hull_meV_per_atom": 0, "magnetic_order": "antiferromagnetic"}, "notes_on_the_results": {"notes": ["The conductivity would be 21% higher without four-phonon scattering, and unchanged in the relaxation-time approximation.", "Our own correction for the longest sound waves, which phono3py's mesh samples poorly, gives 9% of the conductivity.", "The grains' walls are taken to scatter every phonon. The conductivity in grains includes 0.81 W/(m K) of tunnelling, which was calculated again with the walls' scattering added to the modes' widths. The values by axis within one grain include tunnelling.", "Tunnelling isn't calculated again for the mean values without four-phonon scattering and with one isotope of each element, but is held at 0.81 W/(m K).", "By the fitted force constants, the lowest optical mode at Γ is 58 cm⁻¹, moving the atoms mostly perpendicular to c, with 100% of its kinetic energy on F (65% on F2 and 35% on F1); and the lowest mode of the waves that double the cell, at Z, is 53 cm⁻¹, moving the atoms mostly perpendicular to c, with 43% of its kinetic energy on Co, 37% on F (25% on F2 and 12% on F1) and 20% on Ni. A mode can be low because its atoms are heavy, so these shares needn't show which atom is held most loosely.", "At 600 K its phonons are strongly damped. Heat then also shifts their frequencies, which is left out, and can change the value by a third or more.", "A separate calculation of its harmonic spectrum, by frozen waves, found no imaginary mode at its own wavevectors."]}, "run_times": {"this_property": ["Drawing of randomly displaced supercells: 1 s on 4 vCPUs (AMD EPYC).", "r²SCAN+U single point, 70 runs (spin-polarised): from 31 s (54 atoms, 6 k-points) to 3.7 min (90 atoms, 6 k-points) on 16 vCPUs (AMD EPYC), summing to 1.8 h.", "PBEsol+U single point, 5 runs (18 atoms, spin-polarised): from 11 s (32 k-points, light settings) to 30 s (192 k-points) on 4 vCPUs (AMD EPYC), summing to 91 s.", "PBEsol+U search for the lowest filling of the orbitals, 2 runs (18 atoms, 18 k-points, spin-polarised, light settings): 7 s to 3.7 min each on 4 vCPUs.", "PBEsol+U relaxation (18 atoms, 75 k-points, spin-polarised, 5 steps): 14 s on 16 vCPUs (AMD EPYC).", "PBEsol+U single point with band energies, 2 runs (18 atoms, 192 k-points, spin-polarised): 13 s (bands at 45 k-points) and 18 s (bands at 87 k-points) on 16 vCPUs (AMD EPYC).", "PBEsol+U DFPT permittivity and Born charges with their ground state (18 atoms, 75 k-points, further k-points of its own for the field's response, spin-polarised): 95 s on 16 vCPUs (AMD EPYC).", "phono3py and FourPhonon, phonon Boltzmann transport with three-phonon scattering and randomly sampled four-phonon processes, after a fit of force constants to given forces (18 atoms, 405 three-phonon q-points): 3.1 min on 16 vCPUs (AMD EPYC).", "Together these used 31 vCPU-hours."]}}